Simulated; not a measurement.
{"formula": "BaCu2CoSe4", "space_group": "Ama2", "property": "relaxed structure and formation energy", "method": {"name": "r²SCAN", "program": "dft", "known_error": "On magnetic metals in our tests, it missed measured formation enthalpies by 0.08 eV per atom and volumes by 2% on average. Its competing phases and elements may have used any of our builds. Put on one zero, their energies agreed within 0.13 meV per atom in nine of ten, but about one magnetic run in fifty ended in another state."}, "notes": ["A learned potential took the relaxation's first steps, and DFT finished it. No distortion of lower symmetry was looked for, except any that an order of spins or orbitals brings, so the crystal may be unstable against one.", "The hull is built from a list of measured and predicted phases of these elements, in the same method. Most of those were relaxed by a learned potential and then loosely by DFT, which in a few left the potential's cell as it was.", "In our tests the cohesive energies of 22 transition metals missed by 0.4 eV per atom on average, and a compound carries its elements' errors in proportion.", "The states at the Fermi level are averaged over about 0.1 eV.", "A label such as Se1 counts that element's sites, in the structure's order.", "Our list of phases has no other structure of this formula, so none was compared.", "Without a U, r²SCAN can turn an insulating sulfide or selenide with moments into a metal, as r²SCAN did GaV₄S₈ in our tests, though most such metals had no gap in HSE06 either.", "r²SCAN can give a metal moments that are too large, or that the real one lacks, and can choose the wrong order."], "structure": {"cell": {"a": 10.532, "b": 11.459, "c": 6.505}, "sites": [["Ba", "4a", 0, 0, 0], ["Cu", "8c", 0.125, 0.2178, 0.4084], ["Co", "4b", 0.25, 0.3627, 0.9083], ["Se", "4b", 0.25, 0.0558, 0.294], ["Se", "4b", 0.25, 0.3773, 0.2643], ["Se", "8c", 0.0818, 0.2563, 0.7667]], "relaxed_in": "r²SCAN", "before_relaxation": {"source": "a calculated one from the Open Quantum Materials Database", "space_group": "Ama2", "cell": {"a": 10.597, "b": 11.417, "c": 6.52}, "sites": [["Ba", "4a", 0, 0, 0], ["Cu", "8c", 0.1229, 0.2178, 0.4022], ["Co", "4b", 0.25, 0.3623, 0.9007], ["Se", "4b", 0.25, 0.0539, 0.2921], ["Se", "4b", 0.25, 0.3755, 0.2517], ["Se", "8c", 0.0855, 0.2553, 0.7636]]}}, "values": {"formation_energy_eV_per_atom": -0.746, "energy_above_hull_meV_per_atom": 69, "cohesive_energy_eV_per_atom": 3.83, "band_gap_eV": 0.0, "states_at_fermi_level_per_eV_per_atom": 0.61, "unenhanced_sommerfeld_coefficient_mJ_per_K2_per_mol_of_atoms": 1.43, "density_g_per_cm3": 5.41, "volume_Å3_per_atom": 24.53, "magnetic_order": "ferromagnetic", "kind_of_order_is_decided_in_this_method": true, "net_moment_μB_per_formula_unit": 1.87, "dimensions_of_bonding": 3, "is_polar": true, "nearest_neighbours_Å": {"Co–Se": 2.32, "Cu–Se": 2.38, "Ba–Se": 3.32}, "neighbours": {"Ba": "8 Se at 3.32 to 3.42 Å", "Cu": "4 Se at 2.38 to 2.44 Å and 1 Cu at 2.63 Å [CuSe₄ tetrahedron, angles 99 to 123°]", "Co": "4 Se (1 at 2.32, 1 at 2.33 and 2 at 2.34 Å) [CoSe₄ tetrahedron, angles 98 to 115°]", "Se1": "1 Co at 2.33 Å, 2 Cu at 2.39 Å and 2 Ba at 3.32 Å", "Se2": "1 Co at 2.32 Å, 2 Cu at 2.44 Å and 2 Ba at 3.36 Å", "Se3": "1 Co at 2.34 Å, 2 Cu at 2.38 and 2.41 Å and 2 Ba at 3.40 and 3.42 Å"}, "shortest_distances_of_other_pairs_Å": {"Ba–Cu": 3.54, "Cu–Co": 3.88}, "lowest_mixture_of_other_formulas": [{"formula": "CuCo2Se4", "space_group": "Fd-3m", "share_of_atoms": 0.438, "formation_energy_eV_per_atom": -0.361, "structure_is_by_analogy": true}, {"formula": "Cu3Se2", "space_group": "P-42_1m", "share_of_atoms": 0.312, "formation_energy_eV_per_atom": -0.191, "structure_is_from": "the Materials Project"}, {"formula": "BaSe", "space_group": "Fm-3m", "share_of_atoms": 0.25, "formation_energy_eV_per_atom": -2.389, "structure_is_from": "the Materials Project"}], "energy_above_that_mixture_meV_per_atom": 69}, "notes_on_the_results": {"notes": ["Through its 8 Se, Ba shares faces with 2 Cu, edges with 2 Ba, 2 Cu and 2 Co, and corners with 4 Ba, 6 Cu and 4 Co. Through its 4 Se, Cu shares a face with 1 Ba, edges with 1 Ba and 1 Cu, and corners with 3 Ba, 2 Cu (Cu–Se–Cu 125°) and 4 Co. Through its 4 Se, Co shares edges with 2 Ba, and corners with 4 Ba and 8 Cu.", "The formation energy is relative to bcc Ba, fcc Cu, ferromagnetic fcc Co (lower in r²SCAN than its usual form) and trigonal Se."]}, "run_times": {"relaxation_and_ground_state": ["The learned potential PET-OMat, first guess at the structure, which DFT may not use (16 atoms): 7 s on 4 vCPUs (Intel Xeon).", "r²SCAN single point, 2 runs (16 atoms): 26 s (108 k-points, light settings) and 32 s (24 k-points, spin-polarised) on 4 vCPUs (AMD EPYC).", "r²SCAN single point, 16 runs (spin-polarised): from 23 s (16 atoms, 96 k-points, light settings) to 4.1 min (64 atoms, 64 k-points) on 16 vCPUs (AMD EPYC), summing to 22 min.", "r²SCAN relaxation, 2 runs (spin-polarised): 64 s (16 atoms, 108 k-points, 6 steps) and 4.3 min (64 atoms, 36 k-points, 4 steps) on 16 vCPUs (AMD EPYC).", "r²SCAN single point with band energies, 2 runs (16 atoms, 256 k-points, spin-polarised): 75 s (bands at 25 k-points) and 2.3 min (bands at 123 k-points) on 16 vCPUs (AMD EPYC).", "Together these used 8.3 vCPU-hours."]}}